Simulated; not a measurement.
{"formula": "Ba(O2)3", "space_group": "C2/c", "property": "orbital make-up of the electronic states", "method": {"name": "r²SCAN, with Löwdin's projections of the states", "program": "our DFT code", "known_error": "In our tests on 61 crystals, our DFT code and VASP agreed within 0.05 eV on a centre and 1 point on a share nine times in ten, but another choice of orbitals often changes a share by 10 to 60% of itself, and typically moves a centre by 0.1 eV, or by 0.3 for an early metal's d and 0.7 for a metal's p."}, "notes": ["Our DFT code projects the states on free atoms' orbitals, made orthogonal by Löwdin's method, and our own script averages over energy, so counts and shares are approximate.", "A shell's centre is the mean energy of the middle 80% of its filled states, over all its element's atoms, and its marks are the means around their 10% and 90% points. Its count includes its share of the bonds, so a formally empty shell has one too.", "What a shell has below the lowest energy that is counted, as in the 2s bands of N, O and F, is left out, so its count can be short.", "Energies are from the valence-band top, and states are counted down to −12 eV, or −17 for Ba 5p. A shell may have gaps between its marks, so its centre is a mean and needn't be a level. Weight in a distant band can pull a mark far out, and the centre too.", "The shares of the highest filled and the lowest empty state are means over any states that are degenerate with them. Those within 0.3 eV can differ, since a flatter band nearby can outweigh that state.", "The rest of the states lies in shells that aren't named, such as most elements' outer s, or in no orbital, as between the atoms. Most metals' empty p shells aren't projected on, so their neighbours' counts and shares take in part of that weight.", "The empty d shell of Ba is projected on for the shares, and not for the counts.", "The d shell of Ba is wide enough to take in part of the neighbours' states, so its weight in the filled states can be too high.", "These states are calculated without spin–orbit coupling, which would split Ba 5p.", "The remaining notes are on the crystal's structure and ground state.", "Where the moments lie on non-metals, the gap in r²SCAN can be far narrower than a hybrid functional's.", "r²SCAN can choose the wrong magnetic order, or give one to a crystal that really has none."], "caution": "The crystal's structure or ground state is in some doubt; see the notes after the results.", "structure": {"cell": {"a": 9.587, "b": 5.94, "c": 8.001, "beta": 91.49}, "sites": [["Ba", "4e", 0, 0.2202, 0.25], ["O", "8f", 0.0429, 0.4344, 0.9582], ["O", "8f", 0.1601, 0.0601, 0.533], ["O", "8f", 0.2083, 0.1531, 0.6643]], "relaxed_in": "r²SCAN", "starting_structure": "a calculated one from the Materials Project"}, "values": {"filled_shells": {"Ba 5p": {"electrons_per_atom": 6.0, "centre_eV": -12.18, "lower_mark_eV": -12.5, "upper_mark_eV": -10.6}, "O 2p": {"electrons_per_atom": 4.0, "centre_eV": -5.15, "lower_mark_eV": -8.1, "upper_mark_eV": -0.9}}, "shares_within_0.3_eV_of_the_valence_band_top_percent": {"O 2p": 95, "Ba 5d": 3, "the rest": 2}, "shares_within_0.3_eV_of_the_conduction_band_bottom_percent": {"O 2p": 95, "Ba 5d": 3, "the rest": 2}, "shares_of_the_highest_filled_state_percent": {"O 2p": 97, "Ba 5d": 1, "the rest": 1}, "shares_of_the_lowest_empty_state_percent": {"O 2p": 95, "Ba 5d": 3, "the rest": 2}, "other_spins_edge_below_the_valence_band_top_eV": 0.74, "other_spins_edge_above_the_conduction_band_bottom_eV": 4.21, "top_and_bottom_have_opposite_spins": false}, "ground_state": {"method": "r²SCAN", "program": "our DFT code", "energy_above_hull_meV_per_atom": 76, "magnetic_order": "ferromagnetic"}, "notes_on_the_results": {"notes": ["The highest energy at which Ba 5p holds most of the states is −11.69 eV, and the next band begins 3.10 eV above that.", "The remaining notes are on the crystal's structure and ground state.", "Another structure of this formula, one from the Materials Project in space group Pbca, lies 5 meV per atom below the crystal."]}, "run_times": {"this_property": ["Our DFT code, r²SCAN single point with density of states, 2 runs (14 atoms, 144 k-points, 847-point k-mesh for the density of states, spin-polarised): 32 to 47 s each on 16 vCPUs (AMD EPYC).", "Of these, the runs added for the analysis of the shells used 13 vCPU-minutes.", "Of these, the runs added for the analysis of the band edges used 8.5 vCPU-minutes."]}}